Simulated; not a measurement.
{"formula": "Sr3V2O3S4", "space_group": "P6_3", "property": "infrared spectrum", "method": {"name": "r²SCAN+U (U = 1 eV on V), from the harmonic vibrations at Γ and the Born charges, with those charges from Berry phases, and with the electronic permittivity in HSE06", "program": "dft", "known_error": "In our tests of r²SCAN on 200 measured infrared and Raman lines of 41 crystals, half of the frequencies were within 1.6% and nine in ten within 7%, soft ones worst, but no intensity was compared with a measurement; none of those tests was on a magnet or was in r²SCAN+U."}, "notes": ["By symmetry, the optical modes are 69A, seen in both Raman and infrared spectra.", "Only a few kinds of bond are examined in naming a mode's motion, so it may also stretch others.", "The lines are at their harmonic, transverse frequencies. Stability away from Γ wasn't calculated. Intensities are areas, averaged over directions and for a mole of the formula as it's written. A relative one has the largest as 100. Only the main shares of the kinetic energy are given.", "The remaining notes are on the crystal's structure and ground state.", "r²SCAN can choose the wrong magnetic order, or give one to a crystal that really has none."], "caution": "Some of these results are doubtful; see the notes after them.", "structure": {"cell": {"a": 9.676, "c": 5.894}, "sites": [["Sr", "6c", 0.0643, 0.378, 0], ["V", "2a", 0, 0, 0.2733], ["V", "2b", "1/3", "2/3", 0.6319], ["O", "6c", 0.1491, 0.6109, 0.7332], ["S", "2b", "1/3", "2/3", 0.256], ["S", "6c", 0.0357, 0.2198, 0.5238]], "relaxed_in": "r²SCAN", "starting_structure": "a guess, made by putting other elements into another crystal's structure, and relaxing or resizing it with learned potentials"}, "values": {"infrared_active_lines": 69, "strongest_line_cm-1": 828, "its_intensity_km_per_mol": 1082, "total_intensity_km_per_mol": 6278, "highest_polar_longitudinal_frequency_cm-1": 862, "lines": [{"frequency_cm-1": 65, "symmetry": "A", "relative_intensity": 0, "raman_active": true, "kinetic_energy": "Sr 38%, O 27%, V 19%"}, {"frequency_cm-1": 69, "symmetry": "A", "relative_intensity": 0, "raman_active": true, "kinetic_energy": "Sr 74%"}, {"frequency_cm-1": 70, "symmetry": "A", "relative_intensity": 5, "raman_active": true, "kinetic_energy": "Sr 60%, S 21%"}, {"frequency_cm-1": 70, "symmetry": "A", "relative_intensity": 4, "raman_active": true, "kinetic_energy": "Sr 63%, S 19%"}, {"frequency_cm-1": 78, "symmetry": "A", "relative_intensity": 0, "raman_active": true, "kinetic_energy": "Sr 81%"}, {"frequency_cm-1": 79, "symmetry": "A", "relative_intensity": 2, "raman_active": true, "kinetic_energy": "Sr 65%, S 20%"}, {"frequency_cm-1": 79, "symmetry": "A", "relative_intensity": 0, "raman_active": true, "kinetic_energy": "Sr 79%, S 15%"}, {"frequency_cm-1": 90, "symmetry": "A", "relative_intensity": 0, "raman_active": true, "kinetic_energy": "Sr 90%"}, {"frequency_cm-1": 91, "symmetry": "A", "relative_intensity": 0, "raman_active": true, "kinetic_energy": "Sr 91%"}, {"frequency_cm-1": 101, "symmetry": "A", "relative_intensity": 2, "raman_active": true, "kinetic_energy": "Sr 70%"}, {"frequency_cm-1": 103, "symmetry": "A", "relative_intensity": 2, "raman_active": true, "kinetic_energy": "Sr 68%"}, {"frequency_cm-1": 105, "symmetry": "A", "relative_intensity": 0, "raman_active": true, "kinetic_energy": "Sr 67%"}, {"frequency_cm-1": 106, "symmetry": "A", "relative_intensity": 0, "raman_active": true, "kinetic_energy": "Sr 70%, O 25%"}, {"frequency_cm-1": 109, "symmetry": "A", "relative_intensity": 11, "raman_active": true, "kinetic_energy": "Sr 36%, O 33%, V 16%"}, {"frequency_cm-1": 109, "symmetry": "A", "relative_intensity": 7, "raman_active": true, "kinetic_energy": "Sr 44%, O 24%, S 16%"}, {"frequency_cm-1": 116, "symmetry": "A", "relative_intensity": 0, "raman_active": true, "kinetic_energy": "Sr 95%"}, {"frequency_cm-1": 131, "symmetry": "A", "relative_intensity": 17, "raman_active": true, "kinetic_energy": "S 48%, Sr 25%, V 23%"}, {"frequency_cm-1": 134, "symmetry": "A", "relative_intensity": 19, "raman_active": true, "kinetic_energy": "S 48%, Sr 25%, V 21%"}, {"frequency_cm-1": 144, "symmetry": "A", "relative_intensity": 0, "raman_active": true, "kinetic_energy": "Sr 43%, S 37%"}, {"frequency_cm-1": 146, "symmetry": "A", "relative_intensity": 0, "raman_active": true, "kinetic_energy": "Sr 57%, S 21%"}, {"frequency_cm-1": 146, "symmetry": "A", "relative_intensity": 0, "raman_active": true, "kinetic_energy": "Sr 43%, S 34%"}, {"frequency_cm-1": 148, "symmetry": "A", "relative_intensity": 10, "raman_active": true, "kinetic_energy": "Sr 38%, S 30%, V 16%"}, {"frequency_cm-1": 149, "symmetry": "A", "relative_intensity": 11, "raman_active": true, "kinetic_energy": "Sr 39%, S 28%, V 17%"}, {"frequency_cm-1": 162, "symmetry": "A", "relative_intensity": 0, "raman_active": true, "kinetic_energy": "Sr 90%"}, {"frequency_cm-1": 166, "symmetry": "A", "relative_intensity": 0, "raman_active": true, "kinetic_energy": "V 75%, S 19%"}, {"frequency_cm-1": 167, "symmetry": "A", "relative_intensity": 0, "raman_active": true, "kinetic_energy": "V 73%, S 21%"}, {"frequency_cm-1": 172, "symmetry": "A", "relative_intensity": 9, "raman_active": true, "kinetic_energy": "S 49%, O 25%"}, {"frequency_cm-1": 174, "symmetry": "A", "relative_intensity": 10, "raman_active": true, "kinetic_energy": "S 48%, O 24%, V 15%"}, {"frequency_cm-1": 181, "symmetry": "A", "relative_intensity": 0, "raman_active": true, "kinetic_energy": "S 32%, V 26%, O 24%"}, {"frequency_cm-1": 182, "symmetry": "A", "relative_intensity": 0, "raman_active": true, "kinetic_energy": "S 26%, V 26%, O 24%"}, {"frequency_cm-1": 192, "symmetry": "A", "relative_intensity": 3, "raman_active": true, "kinetic_energy": "S 85%"}, {"frequency_cm-1": 194, "symmetry": "A", "relative_intensity": 2, "raman_active": true, "kinetic_energy": "S 83%"}, {"frequency_cm-1": 208, "symmetry": "A", "relative_intensity": 0, "raman_active": true, "kinetic_energy": "S 67%"}, {"frequency_cm-1": 209, "symmetry": "A", "relative_intensity": 7, "raman_active": true, "kinetic_energy": "S 52%, V 38%"}, {"frequency_cm-1": 223, "symmetry": "A", "relative_intensity": 50, "raman_active": true, "kinetic_energy": "S 61%, V 31%", "motion": "stretches V–S"}, {"frequency_cm-1": 224, "symmetry": "A", "relative_intensity": 34, "raman_active": true, "kinetic_energy": "S 56%, O 20%, V 15%", "motion": "stretches V–S"}, {"frequency_cm-1": 227, "symmetry": "A", "relative_intensity": 0, "raman_active": true, "kinetic_energy": "S 76%", "motion": "stretches V–S"}, {"frequency_cm-1": 228, "symmetry": "A", "relative_intensity": 2, "raman_active": true, "kinetic_energy": "S 57%, O 22%"}, {"frequency_cm-1": 229, "symmetry": "A", "relative_intensity": 2, "raman_active": true, "kinetic_energy": "O 43%, S 27%, Sr 21%"}, {"frequency_cm-1": 240, "symmetry": "A", "relative_intensity": 0, "raman_active": true, "kinetic_energy": "S 83%", "motion": "stretches V–S"}, {"frequency_cm-1": 241, "symmetry": "A", "relative_intensity": 0, "raman_active": true, "kinetic_energy": "S 79%"}, {"frequency_cm-1": 253, "symmetry": "A", "relative_intensity": 0, "raman_active": true, "kinetic_energy": "S 80%", "motion": "stretches V–S"}, {"frequency_cm-1": 253, "symmetry": "A", "relative_intensity": 2, "raman_active": true, "kinetic_energy": "S 74%"}, {"frequency_cm-1": 256, "symmetry": "A", "relative_intensity": 3, "raman_active": true, "kinetic_energy": "S 72%"}, {"frequency_cm-1": 268, "symmetry": "A", "relative_intensity": 0, "raman_active": true, "kinetic_energy": "S 64%, O 25%"}, {"frequency_cm-1": 269, "symmetry": "A", "relative_intensity": 0, "raman_active": true, "kinetic_energy": "S 62%, O 26%"}, {"frequency_cm-1": 278, "symmetry": "A", "relative_intensity": 5, "raman_active": true, "kinetic_energy": "O 57%, S 28%"}, {"frequency_cm-1": 278, "symmetry": "A", "relative_intensity": 4, "raman_active": true, "kinetic_energy": "O 56%, S 30%"}, {"frequency_cm-1": 281, "symmetry": "A", "relative_intensity": 0, "raman_active": true, "kinetic_energy": "S 74%, O 21%"}, {"frequency_cm-1": 281, "symmetry": "A", "relative_intensity": 0, "raman_active": true, "kinetic_energy": "S 47%, O 44%"}, {"frequency_cm-1": 281, "symmetry": "A", "relative_intensity": 0, "raman_active": true, "kinetic_energy": "S 58%, O 34%"}, {"frequency_cm-1": 294, "symmetry": "A", "relative_intensity": 4, "raman_active": true, "kinetic_energy": "V 50%, S 48%", "motion": "stretches V–S"}, {"frequency_cm-1": 310, "symmetry": "A", "relative_intensity": 0, "raman_active": true, "kinetic_energy": "S 99%", "motion": "stretches V–S"}, {"frequency_cm-1": 315, "symmetry": "A", "relative_intensity": 27, "raman_active": true, "kinetic_energy": "V 46%, S 39%", "motion": "stretches V–S"}, {"frequency_cm-1": 318, "symmetry": "A", "relative_intensity": 25, "raman_active": true, "kinetic_energy": "V 50%, S 37%", "motion": "stretches V–S"}, {"frequency_cm-1": 371, "symmetry": "A", "relative_intensity": 2, "raman_active": true, "kinetic_energy": "O 64%, S 36%"}, {"frequency_cm-1": 385, "symmetry": "A", "relative_intensity": 0, "raman_active": true, "kinetic_energy": "O 63%, S 36%"}, {"frequency_cm-1": 388, "symmetry": "A", "relative_intensity": 0, "raman_active": true, "kinetic_energy": "O 92%", "motion": "bends VO₃ groups"}, {"frequency_cm-1": 388, "symmetry": "A", "relative_intensity": 0, "raman_active": true, "kinetic_energy": "O 92%", "motion": "bends VO₃ groups"}, {"frequency_cm-1": 404, "symmetry": "A", "relative_intensity": 2, "raman_active": true, "kinetic_energy": "O 86%", "motion": "bends VO₃ groups"}, {"frequency_cm-1": 404, "symmetry": "A", "relative_intensity": 2, "raman_active": true, "kinetic_energy": "O 86%", "motion": "bends VO₃ groups"}, {"frequency_cm-1": 470, "symmetry": "A", "relative_intensity": 43, "raman_active": true, "kinetic_energy": "V 51%, S 31%, O 18%", "motion": "bends VO₃ groups"}, {"frequency_cm-1": 473, "symmetry": "A", "relative_intensity": 1, "raman_active": true, "kinetic_energy": "V 50%, S 30%, O 19%", "motion": "bends VO₃ groups"}, {"frequency_cm-1": 827, "symmetry": "A", "relative_intensity": 99, "raman_active": true, "kinetic_energy": "O 66%, V 34%", "motion": "stretches V–O antisymmetrically"}, {"frequency_cm-1": 828, "symmetry": "A", "relative_intensity": 100, "raman_active": true, "kinetic_energy": "O 66%, V 34%", "motion": "stretches V–O antisymmetrically"}, {"frequency_cm-1": 845, "symmetry": "A", "relative_intensity": 42, "raman_active": true, "kinetic_energy": "O 91%", "motion": "stretches V–O symmetrically"}, {"frequency_cm-1": 847, "symmetry": "A", "relative_intensity": 0, "raman_active": true, "kinetic_energy": "O 67%, V 33%", "motion": "stretches V–O antisymmetrically"}, {"frequency_cm-1": 849, "symmetry": "A", "relative_intensity": 0, "raman_active": true, "kinetic_energy": "O 67%, V 33%", "motion": "stretches V–O antisymmetrically"}, {"frequency_cm-1": 852, "symmetry": "A", "relative_intensity": 0, "raman_active": true, "kinetic_energy": "O 91%", "motion": "stretches V–O symmetrically"}]}, "ground_state": {"method": "r²SCAN", "program": "dft", "energy_above_hull_meV_per_atom": 0, "magnetic_order": "ferromagnetic", "kind_of_order_is_decided_in_this_method": false}, "notes_on_the_results": {"notes": ["In r²SCAN the gap is under 0.3 eV, so the crystal was relaxed again in r²SCAN+U, with a U of 1 eV on V. These results are for that crystal, and the structure that is given is the one from which it began. The new cell is 0.4% larger, with the space group P1, and its gap on the k-mesh is 0.98 eV. Any axes, sites and symmetries in these results are that group's. In our tests HSE06's electronic permittivity was 5% below the measured one in MnO, and 7 to 25% below PBEsol+U's in four oxides.", "The second strongest line, at 827 cm⁻¹, is 99% as strong as the strongest, so a small error could make them change places.", "The Born charges, as means over directions and each element's atoms, are 2.69 for Sr, 2.95 for V, −2.02 for O and −1.98 for S. A line's dipole needn't follow from the mean Born charges, since their principal values run from 2.10 to 3.30 for Sr, from 1.00 to 6.80 for V, from −3.31 to −1.07 for O and from −2.76 to −1.26 for S.", "The remaining notes are on the crystal's structure and ground state.", "The magnetic order is undecided, since the lowest states are too close to rank with confidence.", "A distortion to a lower symmetry shifts atoms by up to 0.01 Å, which is averaged out in the structure that is given.", "Without a U, the gap in r²SCAN of a compound with moments on an open d shell can be several times too narrow."]}, "run_times": {"this_property": ["r²SCAN+U single point, 4 runs (24 atoms, 24 k-points, spin-polarised): 13 to 51 s each on 16 vCPUs, summing to 2.5 min.", "r²SCAN+U single point, 2 runs (24 atoms, 12 k-points, spin-polarised, light settings): 37 to 60 s each on 4 vCPUs (Intel Xeon).", "r²SCAN+U search for the lowest filling of the orbitals, 3 runs (24 atoms, spin-polarised, light settings): from 85 s to 9.7 min (both of those: 8 k-points) on 4 vCPUs (Intel Xeon), summing to 20 min.", "r²SCAN+U relaxation, 3 runs (24 atoms, spin-polarised): from 2.1 min (96 k-points, 2 steps) to 2.5 min (45 k-points, 7 steps) on 16 vCPUs (Intel Xeon), summing to 6.8 min.", "r²SCAN+U single point with band energies, 3 runs (24 atoms, 96 k-points, spin-polarised): from 58 s (bands at 30 k-points) to 1.7 min (bands at 46 k-points) on 16 vCPUs, summing to 4.1 min.", "r²SCAN+U finite-difference Γ-point phonons with their ground state (24 atoms, 60 k-points, spin-polarised): 2.5 h on 16 vCPUs (Intel Xeon).", "r²SCAN+U single point with Berry-phase polarisation, 145 runs (24 atoms, 112 k-points, spin-polarised): 63 s to 5.9 min each on 16 vCPUs, summing to 6.6 h.", "HSE06 single point (24 atoms, 24 k-points, spin-polarised): 38 min on 16 vCPUs (AMD EPYC).", "HSE06 DFPT permittivity and Born charges with their ground state (24 atoms, 24 k-points, further k-points of its own for the field's response, spin-polarised): 79 min on 32 vCPUs (Intel Xeon).", "Together these used 202 vCPU-hours."]}}